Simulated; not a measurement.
{"series": "The ions of RuH(CO)ₙ, in the gas", "what_changes": "the number of CO ligands, n", "about": "These values are gathered from the members' own records, and the series may have further members that aren't given here. A pair of members is compared in the methods that have both. The methods disagree on it if two put it in opposite orders, each by more than any stated margin, and it's otherwise too close to tell if one is within that margin. Signs are counted likewise. A percentage is null where the mean size is within the margin. Agreement between methods doesn't show that they're right.", "quantities": [{"quantity": "the vertical ionisation energy, in eV", "methods_and_checks": ["Single points in PySCF, in a triple-zeta basis with diffuse functions (quadruple zeta for CCSD(T)), on ωB97X-D3(BJ) structures, with a shared spin–orbit shift and, unless the value is vertical, zero-point energy. A member may never have been made. The check that follows covers only the members that are marked as within it. On 24 measured vertical ionisation energies of transition metals' compounds (d⁰ and d¹⁰ halides and oxides, metallocenes and two carbonyls), ωB97M-V is off by a mean of 0.22 eV (2.3%), which passes the limit of 5% that was set beforehand, as do its trends."], "members": [{"member": "RuH", "note": "The lowest state of RuH⁺ at the neutral's structure differs from the neutral's by more than one electron's orbital, so a spectrum's first strong band may be another's.", "ωB97M-V": 8.24, "PBE0-D3(BJ)": 8.27, "r²SCAN-D4": 8.33, "B2GP-PLYP-D3(BJ)": 8.2, "CCSD(T)": 8.16}, {"member": "RuH(CO)", "ωB97M-V": 8.09, "PBE0-D3(BJ)": 8.14, "r²SCAN-D4": 8.22, "B2GP-PLYP-D3(BJ)": 8.26, "CCSD(T)": 8.18}, {"member": "RuH(CO)2", "ωB97M-V": 8.12, "PBE0-D3(BJ)": 8.23, "r²SCAN-D4": 8.38, "B2GP-PLYP-D3(BJ)": 8.31, "CCSD(T)": 8.17}, {"member": "RuH(CO)3", "ωB97M-V": 8.87, "PBE0-D3(BJ)": 9.03, "r²SCAN-D4": 9.21, "B2GP-PLYP-D3(BJ)": 9.12, "CCSD(T)": 8.92}, {"member": "RuH(CO)4", "ωB97M-V": 7.67, "PBE0-D3(BJ)": 7.87, "r²SCAN-D4": 7.97, "B2GP-PLYP-D3(BJ)": 7.9}], "agreement": {"margin": 0.05, "all methods": {"on_each_member's_sign": {"agree": 5, "disagree": 0}, "on_each_pair's_order": {"agree": 7, "disagree": 2, "too_close_to_tell": 1}}, "PBE0-D3(BJ) against ωB97M-V": {"on_each_member's_sign": {"agree": 5, "disagree": 0}, "on_each_pair's_order": {"agree": 8, "disagree": 0, "too_close_to_tell": 2}, "mean_difference": 0.11, "mean_absolute_difference_as_percent_of_the_mean_size": 1.3, "mean_absolute_difference_in_changes_between_members_as_percent_of_their_mean_size": 17.6}, "r²SCAN-D4 against ωB97M-V": {"on_each_member's_sign": {"agree": 5, "disagree": 0}, "on_each_pair's_order": {"agree": 8, "disagree": 0, "too_close_to_tell": 2}, "mean_difference": 0.224, "mean_absolute_difference_as_percent_of_the_mean_size": 2.7, "mean_absolute_difference_in_changes_between_members_as_percent_of_their_mean_size": 26.3}, "B2GP-PLYP-D3(BJ) against ωB97M-V": {"on_each_member's_sign": {"agree": 5, "disagree": 0}, "on_each_pair's_order": {"agree": 7, "disagree": 2, "too_close_to_tell": 1}, "mean_difference": 0.16, "mean_absolute_difference_as_percent_of_the_mean_size": 2.1, "mean_absolute_difference_in_changes_between_members_as_percent_of_their_mean_size": 25.1}, "CCSD(T) against ωB97M-V": {"on_each_member's_sign": {"agree": 4, "disagree": 0}, "on_each_pair's_order": {"agree": 3, "disagree": 0, "too_close_to_tell": 3}, "mean_difference": 0.0275, "mean_absolute_difference_as_percent_of_the_mean_size": 0.8, "mean_absolute_difference_in_changes_between_members_as_percent_of_their_mean_size": 20.7}}}, {"quantity": "the adiabatic ionisation energy, in eV", "methods_and_checks": ["Single points in PySCF, in a triple-zeta basis with diffuse functions (quadruple zeta for CCSD(T)), on ωB97X-D3(BJ) structures, with a shared spin–orbit shift and, unless the value is vertical, zero-point energy. A member may never have been made. Each ion has the lowest form that any start reached. Other isomers weren't searched for, and may lie lower. The check that follows covers only the members that are marked as within it. On 23 measured adiabatic ionisation energies of transition metals' compounds (small oxides, carbonyls, Cp compounds and three monofluorides), ωB97M-V is off by a mean of 0.22 eV (2.9%), which passes the limit of 5% that was set beforehand, as do its trends."], "members": [{"member": "RuH", "note": "The methods disagree on the spin of RuH⁺: the triplet is lower in ωB97M-V, by up to 0.20 eV. The relaxed RuH⁺ is taken as the quintet in every method.", "ωB97M-V": 8.23, "PBE0-D3(BJ)": 8.27, "r²SCAN-D4": 8.33, "B2GP-PLYP-D3(BJ)": 8.19, "CCSD(T)": 8.15}, {"member": "RuH(CO)", "ωB97M-V": 7.88, "PBE0-D3(BJ)": 8.02, "r²SCAN-D4": 8.16, "B2GP-PLYP-D3(BJ)": 8.15, "CCSD(T)": 8.05}, {"member": "RuH(CO)2", "ωB97M-V": 7.34, "PBE0-D3(BJ)": 7.43, "r²SCAN-D4": 7.46, "B2GP-PLYP-D3(BJ)": 7.41, "CCSD(T)": 7.33}, {"member": "RuH(CO)3", "ωB97M-V": 7.2, "PBE0-D3(BJ)": 7.35, "r²SCAN-D4": 7.43, "B2GP-PLYP-D3(BJ)": 7.29, "CCSD(T)": 7.17}, {"member": "RuH(CO)4", "ωB97M-V": 6.77, "PBE0-D3(BJ)": 7.02, "r²SCAN-D4": 7.2, "B2GP-PLYP-D3(BJ)": 7.02}], "agreement": {"margin": 0.05, "all methods": {"on_each_member's_sign": {"agree": 5, "disagree": 0}, "on_each_pair's_order": {"agree": 8, "disagree": 0, "too_close_to_tell": 2}}, "PBE0-D3(BJ) against ωB97M-V": {"on_each_member's_sign": {"agree": 5, "disagree": 0}, "on_each_pair's_order": {"agree": 10, "disagree": 0}, "mean_difference": 0.134, "mean_absolute_difference_as_percent_of_the_mean_size": 1.8, "mean_absolute_difference_in_changes_between_members_as_percent_of_their_mean_size": 13.3}, "r²SCAN-D4 against ωB97M-V": {"on_each_member's_sign": {"agree": 5, "disagree": 0}, "on_each_pair's_order": {"agree": 9, "disagree": 0, "too_close_to_tell": 1}, "mean_difference": 0.232, "mean_absolute_difference_as_percent_of_the_mean_size": 3.1, "mean_absolute_difference_in_changes_between_members_as_percent_of_their_mean_size": 22.8}, "B2GP-PLYP-D3(BJ) against ωB97M-V": {"on_each_member's_sign": {"agree": 5, "disagree": 0}, "on_each_pair's_order": {"agree": 9, "disagree": 0, "too_close_to_tell": 1}, "mean_difference": 0.128, "mean_absolute_difference_as_percent_of_the_mean_size": 1.9, "mean_absolute_difference_in_changes_between_members_as_percent_of_their_mean_size": 22.2}, "CCSD(T) against ωB97M-V": {"on_each_member's_sign": {"agree": 4, "disagree": 0}, "on_each_pair's_order": {"agree": 6, "disagree": 0}, "mean_difference": 0.0125, "mean_absolute_difference_as_percent_of_the_mean_size": 0.9, "mean_absolute_difference_in_changes_between_members_as_percent_of_their_mean_size": 21.2}}}, {"quantity": "the adiabatic electron affinity, in eV", "methods_and_checks": ["Single points in PySCF, in a triple-zeta basis with diffuse functions (quadruple zeta for CCSD(T)), on ωB97X-D3(BJ) structures, with a shared spin–orbit shift and, unless the value is vertical, zero-point energy. A member may never have been made. Each ion has the lowest form that any start reached. Other isomers weren't searched for, and may lie lower. The check that follows covers only the members that are marked as within it. On 36 measured adiabatic electron affinities of transition metals' compounds (mostly oxides and carbonyls, with only two halides), ωB97M-V is off by a mean of 0.20 eV (9.8%), which passes the limit of 12% that was set beforehand, as do its trends."], "members": [{"member": "RuH", "note": "In ωB97M-V, RuH⁻ is a mixture of spins (⟨S²⟩ is 2.32, against 2.00 for a pure triplet), and no energy is corrected for that.", "ωB97M-V": 0.66, "PBE0-D3(BJ)": 0.6, "r²SCAN-D4": 0.71, "B2GP-PLYP-D3(BJ)": 0.51, "CCSD(T)": 0.74}, {"member": "RuH(CO)", "note": "The methods disagree on the spin of RuH(CO)⁻: the singlet is lower in r²SCAN-D4, by up to 0.35 eV. The relaxed RuH(CO)⁻ is taken as the triplet in every method. In r²SCAN-D4 the vertical affinity is above the adiabatic one, by up to 0.28 eV in electronic energy, which a method's own lowest structures and states couldn't give. These are single points on ωB97X-D3(BJ)'s, so at least one of the two values is poor there. Its own record has more doubts.", "ωB97M-V": 1.01, "PBE0-D3(BJ)": 0.87, "r²SCAN-D4": 0.68, "B2GP-PLYP-D3(BJ)": 1.04, "CCSD(T)": 1.12}, {"member": "RuH(CO)2", "note": "ωB97M-V is 0.46 eV from CCSD(T) for this value, so the main value is unsure.", "ωB97M-V": 1.52, "PBE0-D3(BJ)": 1.67, "r²SCAN-D4": 1.84, "B2GP-PLYP-D3(BJ)": 2.2, "CCSD(T)": 1.98}, {"member": "RuH(CO)3", "note": "ωB97M-V is 0.41 eV from CCSD(T) for this value, so the main value is unsure.", "ωB97M-V": 1.95, "PBE0-D3(BJ)": 2.2, "r²SCAN-D4": 2.41, "B2GP-PLYP-D3(BJ)": 2.67, "CCSD(T)": 2.36}, {"member": "RuH(CO)4", "ωB97M-V": 2.41, "PBE0-D3(BJ)": 2.57, "r²SCAN-D4": 2.71, "B2GP-PLYP-D3(BJ)": 2.86}], "agreement": {"margin": 0.05, "all methods": {"on_each_member's_sign": {"agree": 5, "disagree": 0}, "on_each_pair's_order": {"agree": 9, "disagree": 0, "too_close_to_tell": 1}}, "PBE0-D3(BJ) against ωB97M-V": {"on_each_member's_sign": {"agree": 5, "disagree": 0}, "on_each_pair's_order": {"agree": 10, "disagree": 0}, "mean_difference": 0.072, "mean_absolute_difference_as_percent_of_the_mean_size": 10.1, "mean_absolute_difference_in_changes_between_members_as_percent_of_their_mean_size": 22.5}, "r²SCAN-D4 against ωB97M-V": {"on_each_member's_sign": {"agree": 5, "disagree": 0}, "on_each_pair's_order": {"agree": 9, "disagree": 0, "too_close_to_tell": 1}, "mean_difference": 0.16, "mean_absolute_difference_as_percent_of_the_mean_size": 19.3, "mean_absolute_difference_in_changes_between_members_as_percent_of_their_mean_size": 41.7}, "B2GP-PLYP-D3(BJ) against ωB97M-V": {"on_each_member's_sign": {"agree": 5, "disagree": 0}, "on_each_pair's_order": {"agree": 10, "disagree": 0}, "mean_difference": 0.346, "mean_absolute_difference_as_percent_of_the_mean_size": 26.9, "mean_absolute_difference_in_changes_between_members_as_percent_of_their_mean_size": 53.8}, "CCSD(T) against ωB97M-V": {"on_each_member's_sign": {"agree": 4, "disagree": 0}, "on_each_pair's_order": {"agree": 6, "disagree": 0}, "mean_difference": 0.265, "mean_absolute_difference_as_percent_of_the_mean_size": 20.6, "mean_absolute_difference_in_changes_between_members_as_percent_of_their_mean_size": 32.9}}}, {"quantity": "the peak of the total cross section for ionisation by electrons, in Å²", "methods_and_checks": ["The binary-encounter-Bethe (BEB) model, on PySCF's Hartree–Fock orbitals with its threshold moved to DFT's ionisation energy, or on G₀W₀'s levels from ωB97X-D3(BJ). Both have core potentials beyond Ne. On 1 measured peak cross section of a transition metal's compound, BEB on Hartree–Fock's levels is off by 0.30 Å² (2.0%), but that is too few to judge."], "members": [{"member": "RuH", "BEB on Hartree–Fock's levels": 6.95, "BEB on G₀W₀'s levels": 8.12}, {"member": "RuH(CO)", "BEB on Hartree–Fock's levels": 9.26, "BEB on G₀W₀'s levels": 11.0}, {"member": "RuH(CO)2", "BEB on Hartree–Fock's levels": 11.8, "BEB on G₀W₀'s levels": 13.5}, {"member": "RuH(CO)3", "BEB on Hartree–Fock's levels": 13.0, "BEB on G₀W₀'s levels": 15.5}, {"member": "RuH(CO)4", "BEB on Hartree–Fock's levels": 14.9, "BEB on G₀W₀'s levels": 17.9}], "agreement": {"BEB on G₀W₀'s levels against BEB on Hartree–Fock's levels": {"on_each_member's_sign": {"agree": 5, "disagree": 0}, "on_each_pair's_order": {"agree": 10, "disagree": 0}, "mean_difference": 2.02, "mean_absolute_difference_as_percent_of_the_mean_size": 18.1, "mean_absolute_difference_in_changes_between_members_as_percent_of_their_mean_size": 22.7}}}, {"quantity": "the mean static electronic polarisability, in Å³", "methods_and_checks": ["ωB97M-V without its VV10 term, in PySCF, with all electrons in x2c-TZVPPall and diffuse functions. The polarisability is the electronic part alone, from the dipole in small static fields. The check that follows covers only the members that are marked as within it. On 16 measured polarisabilities (of hydrides, halides, three metallocenes and OsO4), ωB97M-V is off by a mean of 0.31 Å³ (3.6%), which passes the limit of 6% that was set beforehand, as do its trends."], "members": [{"member": "RuH", "ωB97M-V": 7.02}, {"member": "RuH(CO)", "ωB97M-V": 7.74}, {"member": "RuH(CO)2", "ωB97M-V": 10.8}, {"member": "RuH(CO)3", "ωB97M-V": 12.6}, {"member": "RuH(CO)4", "ωB97M-V": 14.7}]}]}